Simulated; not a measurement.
{"formula": "BaV2F12", "space_group": "C2", "property": "electronic permittivity and Born charges", "method": {"name": "HSE06 perturbation theory, with the ions held, on the structure from r²SCAN+rVV10", "program": "dft", "known_error": "In our tests of HSE06 on 19 crystals without moments, the electronic permittivity was typically 2% from the measured one, and at worst 35% too low."}, "notes": ["The indices and the reflectance, at normal incidence, hold well below the gap and above the vibrations, and the polarisability is by Clausius and Mossotti's relation. A single permittivity is a mean over directions, and the single index and the reflectance follow from the mean electronic permittivity. The principal indices are listed lowest first, and the birefringence is their spread.", "Tensors have x along a and y in the plane of a and b, and a Born tensor is that of the atom at its site's listed position, with a row for each direction of the field. An element's sites are numbered in the structure's order.", "The structure's stability wasn't tested in HSE06.", "The remaining notes are on the crystal's structure and ground state.", "The gap of a halide in r²SCAN+rVV10 is typically 25 to 35% too narrow, by our tests."], "structure": {"cell": {"a": 4.798, "b": 9.317, "c": 9.569, "beta": 100.89}, "sites": [["Ba", "2a", 0, 0, 0], ["V", "4c", 0.0091, 0.3045, 0.7324], ["F", "4c", 0.0845, 0.4492, 0.1508], ["F", "4c", 0.1315, 0.1642, 0.6443], ["F", "4c", 0.1946, 0.9138, 0.281], ["F", "4c", 0.2116, 0.3752, 0.4126], ["F", "4c", 0.2343, 0.2402, 0.9044], ["F", "4c", 0.2412, 0.6986, 0.787]], "relaxed_in": "r²SCAN+rVV10", "starting_structure": "a guess, made by putting other elements into another crystal's structure, and relaxing or resizing it with learned potentials"}, "values": {"electronic_permittivity": 2.4, "refractive_index": 1.55, "principal_refractive_indices": [1.548, 1.549, 1.552], "birefringence": 0.004, "reflectance_below_the_gap": 0.047, "electronic_polarisability_Å3_per_formula_unit": 16.0, "electronic_permittivity_tensor": [[2.4, 0, 0], [0, 2.41, 0], [0, 0, 2.4]], "born_charges_e": [{"site": "Ba", "mean": 2.7, "tensor": [[2.58, 0, 0.06], [0, 2.9, 0], [-0.06, 0, 2.62]]}, {"site": "V", "mean": 4.71, "tensor": [[4.75, -0.01, -0.04], [0.16, 4.63, -0.02], [-0.02, 0.09, 4.74]]}, {"site": "F1", "mean": -1.17, "tensor": [[-1.12, -0.41, 0.4], [-0.39, -1.28, 0.64], [0.34, 0.57, -1.1]]}, {"site": "F2", "mean": -0.86, "tensor": [[-0.65, 0.44, 0.27], [0.42, -1.15, -0.43], [0.34, -0.54, -0.77]]}, {"site": "F3", "mean": -1.01, "tensor": [[-1.44, 0.7, -0.09], [0.68, -0.97, 0.1], [0.02, 0.03, -0.62]]}, {"site": "F4", "mean": -0.88, "tensor": [[-0.68, -0.25, -0.47], [-0.21, -0.54, -0.37], [-0.54, -0.45, -1.42]]}, {"site": "F5", "mean": -1.14, "tensor": [[-0.87, -0.01, -0.42], [-0.05, -1.07, 0.38], [-0.36, 0.31, -1.47]]}, {"site": "F6", "mean": -1.0, "tensor": [[-1.29, -0.6, 0.33], [-0.58, -1.07, 0.38], [0.24, 0.29, -0.65]]}]}, "ground_state": {"method": "r²SCAN+rVV10", "program": "dft", "energy_above_hull_meV_per_atom": 0, "magnetic_order": "none"}, "notes_on_the_results": {"notes": ["Light that passes straight through the layers has indices of 1.549 and 1.552, which differ by 0.003.", "The remaining notes are on the crystal's structure and ground state.", "The crystal's relaxation began in space group P1 with 15 atoms in the primitive cell, and ended within 0.03 Å of the higher symmetry of space group C2."]}, "run_times": {"this_property": ["HSE06 single point (15 atoms, 18 k-points): 15 s on 16 vCPUs (AMD EPYC).", "HSE06 DFPT permittivity and Born charges with their ground state (15 atoms, 18 k-points, further k-points of its own for the field's response): 69 s on 16 vCPUs (AMD EPYC).", "Together these used 22 vCPU-minutes."]}}